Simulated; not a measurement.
{"defect": "a vacancy of N", "place": "5.4 Å into the amorphous Si₃N₄ from interface 1, Si(111) under Si₃N₄", "stack": "Si₃N₄ on Si(111)", "series": ["the N vacancy in a stack of Si₃N₄ on Si(111), by its depth at interface 1, Si(111) under Si₃N₄"], "model": "The clean cell has 280 atoms and is 11.5 × 13.3 Å in the plane. It repeats 15 Å of Si and 12 Å of amorphous Si₃N₄, with no vacuum. In the plane the Si has r²SCAN's lattice constant (a = 5.444 Å). The film is one small network of about 2.8 g/cm³, which stands in for the glass. 15% of its atoms are H, which its band edges and permittivity leave out. The channel's atoms with one, two and three bonds to N number 11, 0 and 0 at interface 1, and 11, 0 and 0 at interface 2. The cell has one twofold N atom and one fourfold N atom. The cell is one of 48 networks that were annealed by switching bonds under a model of springs, with 25 H atoms on chosen sorts of site. The learned potential PET-MAD relaxed the lowest, and r²SCAN chose among eight for a low energy, a clean gap, a small field in the channel and a usual density. The cell was aged until 47 anneals and pushes with PET-MAD proposed nothing that r²SCAN put 0.01 eV lower. r²SCAN then relaxed its atoms and its period. A real interface has many local structures, and this is only one.", "method": "Plane-wave PAW DFT in our DFT code, with waves that fade out about a cutoff of 510 eV and end at 561, the one k-point (¼, ¼, ¼) and 0.01 eV of Gaussian smearing. The meta-GGA r²SCAN and the screened hybrid HSE06 each relaxed all the atoms, at a fixed lattice. The learned potential PET-MAD, which knows no charge, relaxed 114 starts near this site and proposed 24 forms. Rough neutral single points, and then the relaxed states' orbitals, suggested which charges could be stable with the Fermi level between about -1.5 and 2.7 eV on HSE06's scale below. No charge past ±4 was tried, nor past ±2 in a cell that differs from the clean one only by an O atom or an added H. r²SCAN relaxed the likeliest forms, and some that were built by rule, with the charge +3, +1, 0, −1, −2 or −3. In each charge that it held, it also relaxed any new form among the lowest two that another learned potential found from those forms and 32 or more distortions. That search had two rounds, whose starts and forms are counted together, repeats included. The second had more and other distortions, and handed up to twice as many forms to r²SCAN. HSE06 relaxed the lowest of them and further starts, with the charge +1, 0 or −1. Each charge's lowest state was then solved again, in every functional, with a free spin and a search for lower electronic states. A charge counts only if it stays at the defect. Its periodic images are removed by this study's own solution of Komsa and Pasquarello's model, with a Gaussian charge and a fitted dipole between layers of calculated permittivity, lined up at the far atoms. As a check, HSE06 relaxed each state again in a cell of twice the area, without that search. A layer's band edges are calculated apart, in the same functional on a k-mesh, and lined up by the potential at its inner atoms. They are the bulk material's, and lack a thin layer's confinement, though a monolayer's are those of the lone sheet. A crystal's have r²SCAN's shift from spin–orbit coupling, which nothing else has, and a glass's lie in the tails of its bands. No energy has vibrations or temperature.", "known_errors": "Against 10 measured levels of dangling bonds at Si and SiC under SiO₂, HSE06 was 0.58 eV off on average (28% of the gap). That failed our check, as it did no better between like cases than predicting no change. On Si its +1/0 levels were on average 0.31 eV too low (28%), and its 0/−1 levels 0.13 eV too high (12%). On SiC those of a C adatom over a second-layer C, which may not be the measured centre, were 2.01 eV too high (62%). Against 46 measured levels of main-group defects in bulk crystals, placed in the middle of such stacks' channels, HSE06 gave a value for 43, and was 0.13 eV off on average (7% of the gap). That missed our marks, but beat predicting no change between like cases. Against 24 measured levels of transition metals placed likewise, HSE06 was 0.18 eV off on average (13% of the gap). That passed our check. Against 9 measured levels in insulators, which are less surely assigned, HSE06 gave a value for 7, and was 0.54 eV off on average (8% of the insulator's calculated gap), mostly too low. That missed our marks, but beat predicting no change between like cases. Against 36 measured valence offsets at insulators, HSE06 was 0.73 eV off on average (36% of their size), mostly too low. That missed our marks, but beat predicting no change between like cases. HSE06's isotropic hyperfine couplings were a median of 22% from 9 measured ones. That missed our marks, but beat predicting no change between like cases. This stack's HSE06 barrier for holes from Si into amorphous Si₃N₄, as a mean over its interfaces, is 0.50 eV (26%) under the median of 5 laboratories' measurements. This stack's HSE06 barrier for electrons from the valence edge of Si into amorphous Si₃N₄, as a mean over its interfaces, is 0.13 eV (4%) under one laboratory's measurement. At the nitride's K centre (a dangling bond on Si with three N behind it), HSE06 had the neutral's spin on that Si, as measured, at 6 of 6 sites, and the measured negative U at 2 of 6 sites (with no value at 1). The mean of its two levels was 1.22 eV too low (27% of the gap). This is no independent check. A 4×4 k-mesh moved r²SCAN's formation energies of seven defects by up to 0.03 eV (about 1%) in a stack on Si that is 12 Å wide, and a Si vacancy's by 0.18 eV (about 5%) in one of 11 Å. The search for forms had one round unless the method says two, and it can miss a lower one, above all in a glass. After one round, a harder search put some charge over 0.1 eV lower in r²SCAN in 18 of 70 random defects, by 0.55 eV on average (19% of those formation energies) and up to 1.3. After two, a third round did so in 8 of 50 others, by 0.47 eV on average (23% of those formation energies) and up to 1.0. A state with fewer than two unpaired electrons had our DFT code's light search for lower electronic states, and its standard one lowered none of 180 such states. In 139 defects, VASP's r²SCAN levels on the same structures differed by 0.02 eV on average (0.8% of the first layer's HSE06 gap).", "notes": ["In HSE06's charge −1 a neighbouring Si has moved into the vacant site and left its own, which makes another defect. So a level between such a charge and another joins two different defects.", "The defect may have further levels in its own layer's wider gap, since a charge whose orbital lies in the bands of Si can't be kept on it here.", "At a level outside the gap of Si, one of the two charges would in time give its carrier to those bands. It stays at the defect here, since this thin cell's gap is wider or its own atoms hold it."], "conventions": "Edges, levels and orbitals count from each functional's own valence edge of Si, where that layer comes nearest to the defect. A formation energy has the Fermi level there, and exchanges atoms with N₂ molecules. Atoms keep their numbers in the clean stack. The near atoms' places count from the defect's centre, with z across the layers. Each is at its periodic image nearest that, so a bond may cross the cell's edge. An IAO charge is an atom's charge in our DFT code's intrinsic atomic orbitals. A distortion includes any shift of whole layers against each other, which so small a cell can exaggerate.", "the_site_in_the_clean_stack_in_HSE06": {"atoms": [{"atom": "N242", "bonds_angstrom": ["Si 1.754", "Si 1.757", "Si 1.809"], "bond_angles_degrees": [104.4, 119.9, 135.2], "iao_charge": -1.11}], "distances_between_its_neighbours_angstrom": [2.77, 3.08, 3.3]}, "band_edges_eV": {"HSE06": {"Si": {"valence": 0.0, "conduction": 1.13}, "amorphous Si₃N₄": {"valence": -1.46, "conduction": 2.98}}, "HISS": {"Si": {"valence": 0.0, "conduction": 1.41}, "amorphous Si₃N₄": {"valence": -1.75, "conduction": 3.52}}, "TASK": {"Si": {"valence": 0.0, "conduction": 1.0}, "amorphous Si₃N₄": {"valence": -1.35, "conduction": 3.16}}, "r²SCAN": {"Si": {"valence": 0.0, "conduction": 0.76}, "amorphous Si₃N₄": {"valence": -1.12, "conduction": 2.43}}, "G₀W₀ from HSE06, in the bulk crystal, on HSE06's scale, with no like correction to the defect's levels": {"known_error": "G₀W₀'s edges aren't shown to be better than the hybrids'. It has no vertex terms or vibrations, its gap of Si is 1.41 eV, or 26% over the 1.12 measured at room temperature, and a start from r²SCAN made seven crystals' gaps 6 to 15% narrower.", "Si": {"valence": -0.55, "conduction": 0.86}}}, "lowest held charges as the Fermi level rises through the gap of Si": {"HSE06": ["+1", "−1"], "HISS": ["+1", "−1"], "TASK": ["+1", "−1"], "r²SCAN": ["+1", "−1"]}, "charge_transition_levels": [{"charges": "+1/0", "eV": {"HSE06": 1.33, "HISS": 1.45, "TASK": 1.17, "r²SCAN": 1.01}, "against Si": {"over the conduction edge": ["HSE06", "HISS", "TASK", "r²SCAN"]}, "in_HSE06": {"both_charges_can_be_the_lowest": false, "mass_weighted_distortion_angstrom_root_u": 11.3, "note": "The two charges differ in their bonds, so the distortion and any relaxation energy include that rebonding, which may have a barrier.", "from the edges of Si, eV": {"over_valence": 1.33, "under_conduction": -0.2}, "from the edges of amorphous Si₃N₄, eV": {"over_valence": 2.79, "under_conduction": 1.65}, "eV in a cell of twice the area": 1.32}}, {"charges": "+1/−1", "eV": {"HSE06": 0.58, "HISS": 0.8, "TASK": 0.24, "r²SCAN": 0.3}, "against Si": {"in the gap": ["HSE06", "HISS", "TASK", "r²SCAN"]}, "in_HSE06": {"both_charges_can_be_the_lowest": true, "mass_weighted_distortion_angstrom_root_u": 10.4, "note": "The two charges differ in their bonds, so the distortion and any relaxation energy include that rebonding, which may have a barrier.", "from the edges of Si, eV": {"over_valence": 0.58, "under_conduction": 0.54}, "from the edges of amorphous Si₃N₄, eV": {"over_valence": 2.05, "under_conduction": 2.4}, "eV in a cell of twice the area": 0.63}}, {"charges": "0/−1", "eV": {"HSE06": -0.16, "HISS": 0.14, "TASK": -0.69, "r²SCAN": -0.41}, "against Si": {"under the valence edge": ["HSE06", "TASK", "r²SCAN"], "in the gap": ["HISS"]}, "in_HSE06": {"both_charges_can_be_the_lowest": false, "mass_weighted_distortion_angstrom_root_u": 11.3, "note": "The two charges differ in their bonds, so the distortion and any relaxation energy include that rebonding, which may have a barrier.", "from the edges of Si, eV": {"over_valence": -0.16, "under_conduction": 1.29}, "from the edges of amorphous Si₃N₄, eV": {"over_valence": 1.3, "under_conduction": 3.14}, "eV in a cell of twice the area": -0.05}}], "U = E(q+1) + E(q−1) − 2E(q), in eV, by q": {"0": {"HSE06": -1.49, "HISS": -1.32, "TASK": -1.86, "r²SCAN": -1.42}}, "charge_states": [{"charge": "+1", "formation_energy_eV": {"HSE06": 2.72, "HISS": 2.91, "r²SCAN": 3.12}, "in_HSE06": {"net_spin_moment_mu_B": 0, "atoms": [{"atom": "Si217", "bonds_angstrom": {"N247": 1.668, "N243": 1.701, "N139": 1.844, "Si176": 2.469}, "bond_angles_degrees": [93.2, 106.5, 107.6, 111.9, 115.6, 121.1], "iao_charge": 1.06, "iao_charge_in_the_clean_stack": 1.5}, {"atom": "Si183", "bonds_angstrom": {"N141": 1.669, "N265": 1.694, "N259": 1.747, "N139": 1.844}, "bond_angles_degrees": [88.0, 93.2, 109.4, 118.1, 119.9, 123.6], "iao_charge": 1.49, "iao_charge_in_the_clean_stack": 1.47}, {"atom": "Si176", "bonds_angstrom": {"N268": 1.672, "N261": 1.687, "N246": 1.751, "Si217": 2.469}, "bond_angles_degrees": [95.7, 103.9, 112.7, 113.3, 114.7, 115.2], "iao_charge": 1.15, "iao_charge_in_the_clean_stack": 1.48}], "distances_across_the_defect_angstrom": {"Si217–Si176": 2.47, "Si217–Si183": 3.15, "Si183–Si176": 4.29}, "new_bonds_angstrom": {"N139–Si183": 1.84, "Si176–Si217": 2.47}, "largest_move_of_a_host_atom_angstrom": {"within 5 Å": 2.31, "beyond": 0.26}, "included_correction_for_periodic_images_eV": 0.12, "near_atoms_angstrom": {"Si217": [0.32, -1.17, -0.39], "N139": [-0.3, -0.16, -1.8], "Si176": [-0.31, -0.37, 1.86], "N261": [-1.25, 1.02, 1.88], "Si183": [0.27, 1.59, -1.91], "N243": [1.94, -1.57, -0.76], "N247": [-0.52, -2.6, -0.23], "N265": [1.6, 2.2, -1.04], "Si182": [-2.71, 0.67, 1.04], "Si214": [-1.97, -2.15, 0.6], "N252": [-2.9, -0.8, 0.04], "N268": [0.98, -0.3, 2.92], "N246": [-1.45, -1.66, 2.18], "Si218": [-1.26, 2.66, 1.29], "N279": [3.06, 0.21, 0.99], "N141": [-1.04, 2.59, -2.14], "N259": [1.26, 1.11, -3.27]}}, "change of HSE06's formation energy in a cell of twice the area, eV": -0.1, "higher_forms_without_the_electronic_search": {"HSE06": [{"eV_higher": 0.08, "net_spin_moment_mu_B": 0, "new_bonds_angstrom": {"N139–Si183": 1.77, "H140–Si176": 1.68, "H140–Si217": 1.63}, "broken_bonds_angstrom": {"N139–H140": 2.54}}], "r²SCAN": [{"eV_higher": 0.08, "net_spin_moment_mu_B": 0, "new_bonds_angstrom": {"N139–Si183": 1.85, "Si176–Si217": 2.47}}, {"eV_higher": 0.46, "net_spin_moment_mu_B": 0, "new_bonds_angstrom": {"N139–Si183": 1.78, "H140–N220": 1.07, "Si176–Si217": 2.49}, "broken_bonds_angstrom": {"N139–H140": 1.77}}, {"eV_higher": 0.62, "net_spin_moment_mu_B": 0}, {"eV_higher": 0.91, "net_spin_moment_mu_B": 0, "new_bonds_angstrom": {"N139–Si183": 1.77, "H140–N252": 1.05, "Si176–Si217": 2.5}, "broken_bonds_angstrom": {"N139–H140": 1.99}}]}}, {"charge": "0", "formation_energy_eV": {"HSE06": 4.05, "HISS": 4.37, "r²SCAN": 4.13}, "in_HSE06": {"net_spin_moment_mu_B": 1, "atoms": [{"atom": "Si217", "bonds_angstrom": {"N139": 1.696, "N247": 1.722, "N243": 1.728, "Si183": 2.454}, "bond_angles_degrees": [87.0, 99.4, 102.3, 107.2, 120.5, 142.9], "iao_charge": 1.16, "iao_charge_in_the_clean_stack": 1.5}, {"atom": "Si183", "bonds_angstrom": {"N141": 1.723, "N265": 1.743, "N259": 1.782, "Si217": 2.454}, "bond_angles_degrees": [83.5, 88.9, 102.0, 107.6, 122.8, 129.5], "iao_charge": 1.07, "iao_charge_in_the_clean_stack": 1.47}, {"atom": "Si176", "bonds_angstrom": {"N268": 1.673, "N261": 1.691, "N246": 1.75}, "bond_angles_degrees": [106.7, 110.5, 116.5], "iao_charge": 1.08, "iao_charge_in_the_clean_stack": 1.48}], "distances_across_the_defect_angstrom": {"Si217–Si183": 2.45, "Si217–Si176": 4.19, "Si183–Si176": 4.61}, "new_bonds_angstrom": {"Si183–Si217": 2.45}, "largest_move_of_a_host_atom_angstrom": {"within 5 Å": 1.19, "beyond": 0.52}, "hirshfeld_spins": {"Si176": 0.52, "N261": 0.08}, "hyperfine_couplings_MHz": [{"atom": "Si176", "isotope": "Si-29", "isotropic": -710.1, "principal_values": [-831.9, -649.4, -649.0]}, {"atom": "N268", "isotope": "N-14", "isotropic": 27.5, "principal_values": [25.1, 25.4, 31.8]}, {"atom": "N246", "isotope": "N-14", "isotropic": 22.2, "principal_values": [19.3, 19.5, 27.8]}, {"atom": "N261", "isotope": "N-14", "isotropic": 17.5, "principal_values": [12.9, 13.3, 26.3]}], "localised_orbitals": [{"eV": -0.28, "spin": "up", "filling": 1.0, "share_on_the_near_atoms": 0.67, "largest_shares": {"Si176": 0.4, "N261": 0.11, "H156": 0.07, "N246": 0.06}}], "included_correction_for_periodic_images_eV": 0.0, "near_atoms_angstrom": {"Si217": [0.28, -1.2, -1.05], "Si183": [0.34, 1.24, -1.34], "N261": [-1.25, 1.0, 1.85], "N247": [-0.42, -2.45, -0.1], "N243": [1.95, -1.58, -0.85], "Si214": [-1.88, -2.05, 0.7], "N139": [-0.44, -1.27, -2.58], "N265": [1.71, 2.21, -0.88], "N252": [-2.87, -0.78, 0.08], "Si176": [-0.74, -0.23, 2.89], "Si182": [-2.72, 0.68, 1.05], "N141": [-0.9, 2.31, -1.88], "N268": [0.93, -0.26, 2.99], "N279": [3.01, 0.19, 0.98], "N259": [1.17, 0.83, -2.86], "Si218": [-1.28, 2.66, 1.32], "N246": [-1.52, -1.7, 2.35]}}, "change of HSE06's formation energy in a cell of twice the area, eV": -0.1, "higher_forms_without_the_electronic_search": {"HSE06": [{"eV_higher": 0.04, "net_spin_moment_mu_B": 1}], "r²SCAN": [{"eV_higher": 0.04, "net_spin_moment_mu_B": 1}]}}, {"charge": "−1", "formation_energy_eV": {"HSE06": 3.88, "HISS": 4.51, "r²SCAN": 3.72}, "in_HSE06": {"net_spin_moment_mu_B": 0, "atoms": [{"atom": "Si217", "bonds_angstrom": {"N139": 1.756, "N243": 1.77, "Si183": 2.295, "Si176": 2.584}, "bond_angles_degrees": [88.1, 103.4, 104.0, 104.8, 110.7, 143.1], "iao_charge": 0.69, "iao_charge_in_the_clean_stack": 1.5}, {"atom": "Si183", "bonds_angstrom": {"N141": 1.711, "N265": 1.714, "N259": 1.784, "Si217": 2.295}, "bond_angles_degrees": [90.8, 91.2, 106.0, 113.0, 116.8, 126.5], "iao_charge": 1.11, "iao_charge_in_the_clean_stack": 1.47}, {"atom": "Si176", "bonds_angstrom": {"N268": 1.663, "N261": 1.675, "N246": 1.738, "Si217": 2.584}, "bond_angles_degrees": [104.5, 105.3, 106.4, 110.2, 114.1, 115.5], "iao_charge": 1.18, "iao_charge_in_the_clean_stack": 1.48}, {"atom": "N133", "bonds_angstrom": {"H134": 1.011, "Si123": 1.694, "Si207": 1.729}, "bond_angles_degrees": [114.9, 117.0, 125.0], "iao_charge": -1.03, "iao_charge_in_the_clean_stack": -0.91}, {"atom": "Si204", "bonds_angstrom": {"N258": 1.684, "N243": 1.704, "N247": 1.745, "N245": 1.782}, "bond_angles_degrees": [99.0, 99.6, 108.6, 109.7, 114.3, 126.3], "iao_charge": 1.49, "iao_charge_in_the_clean_stack": 1.52}, {"atom": "N247", "bonds_angstrom": {"Si170": 1.715, "Si204": 1.745, "Si214": 1.799}, "bond_angles_degrees": [92.2, 126.8, 140.5], "iao_charge": -1.13, "iao_charge_in_the_clean_stack": -1.15}], "distances_across_the_defect_angstrom": {"Si217–Si183": 2.3, "Si217–Si176": 2.58, "Si183–Si176": 3.87}, "new_bonds_angstrom": {"Si176–Si217": 2.58, "Si183–Si217": 2.3, "Si204–N247": 1.75}, "broken_bonds_angstrom": {"N133–Si204": 3.16, "Si217–N247": 2.53}, "largest_move_of_a_host_atom_angstrom": {"within 5 Å": 1.17, "beyond": 0.25}, "included_correction_for_periodic_images_eV": 0.1, "near_atoms_angstrom": {"Si217": [0.17, -0.6, -0.64], "Si176": [-0.37, -0.33, 1.87], "Si183": [0.35, 1.54, -1.44], "N243": [1.75, -1.41, -0.66], "N139": [-0.53, -1.06, -2.18], "N261": [-1.3, 1.05, 1.95], "Si214": [-1.72, -2.16, 0.63], "N252": [-2.78, -0.85, 0.05], "Si182": [-2.71, 0.65, 1.04], "N247": [-0.19, -2.97, 0.16], "N268": [0.98, -0.17, 2.84], "N265": [1.78, 2.33, -0.93], "N246": [-1.42, -1.66, 2.26], "Si204": [1.54, -2.79, 0.32], "Si218": [-1.27, 2.65, 1.3], "N259": [1.16, 0.96, -2.92], "N279": [3.14, 0.12, 1.02], "N141": [-0.94, 2.54, -1.96], "Si207": [3.26, -0.64, -0.51], "N245": [2.1, -2.44, 1.98], "Si170": [-1.02, -4.35, -0.42], "N258": [2.27, -4.29, 0.09], "N133": [4.47, -1.87, -0.41], "H134": [4.88, -2.03, 0.5], "Si123": [5.18, -2.29, -1.89]}}, "change of HSE06's formation energy in a cell of twice the area, eV": 0.0, "higher_forms_without_the_electronic_search": {"r²SCAN": [{"eV_higher": 1.03, "net_spin_moment_mu_B": 0, "new_bonds_angstrom": {"Si176–Si217": 2.56}}, {"eV_higher": 1.57, "net_spin_moment_mu_B": 0, "new_bonds_angstrom": {"N129–Si181": 2.19, "Si183–Si217": 2.46}}]}}], "to_add_to_HSE06's_formation_energies_eV": {"with N from amorphous Si₃N₄ that is in equilibrium with the element Si": -1.57}, "charges_tried_and_not_held": {"r²SCAN": {"+3": "a hole lay in the stack's own filled states, wholly or in part", "−2": "an electron lay in the stack's own empty states, wholly or in part", "−3": "an electron lay in the stack's own empty states, wholly or in part"}}, "agreement_of_the_functionals": {"formation_energies_of_one_sign": "3 of 3"}, "run_times": ["r²SCAN relaxation in our DFT code, 23 runs (279 to 280 atoms): 68 to 2,557 s each on 16 vCPUs (AMD EPYC, AMD EPYC 9755, Intel Xeon, Intel Xeon 6975P-C).", "search of the defect's forms with the learned potential PET-MAD, 2 runs (279 atoms): 434 to 650 s each on 16 vCPUs (Intel Xeon).", "r²SCAN single point with a search for lower states in our DFT code, 7 runs (279 to 280 atoms): 126 to 462 s each on 16 vCPUs (AMD EPYC, Intel Xeon, Intel Xeon 6975P-C).", "r²SCAN rough single points on the proposed forms in our DFT code, 7 runs (279 atoms): 29 to 238 s each on 16 vCPUs (AMD EPYC, Intel Xeon).", "relaxations with a learned potential, and not DFT, 6 runs (279 atoms): 6 to 18 s each on one shared H100.", "HSE06 relaxation in our DFT code, 6 runs (279 to 280 atoms): 313 to 1,285 s each on 16 vCPUs (AMD EPYC, Intel Xeon).", "HSE06 single point with a search for lower states in our DFT code (280 atoms): 31 s on one H200.", "HSE06 single point with a search for lower states in our DFT code, 3 runs (279 atoms): 1,171 to 1,514 s each on 32 vCPUs (Intel Xeon).", "HISS single point with a search for lower states in our DFT code, 3 runs (279 atoms): 618 to 1,057 s each on 32 vCPUs (AMD EPYC, Intel Xeon).", "HISS single point with a search for lower states in our DFT code (280 atoms): 64 s on one H200.", "TASK single point with a search for lower states in our DFT code, 4 runs (279 to 280 atoms): 109 to 671 s each on 16 vCPUs (AMD EPYC, Intel Xeon).", "HSE06 relaxation in our DFT code (560 atoms): 37 s on one H200.", "HSE06 relaxation in our DFT code, 3 runs (559 atoms): 40 to 105 s each on one H100."]}